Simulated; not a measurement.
{"formula": "Hf2(CN2)N2", "space_group": "P-3m1", "property": "point defect", "of": {"defect": "interstitial H"}, "method": {"name": "HSE06 supercell at one k-point, with the atoms held where r²SCAN left them after a search in PBEsol, and corrected for its size", "program": "VASP 6.6.1, with our DFT code for the band gap and the permittivities, and pydefect 0.10.1 for the correction", "known_error": "Hydrogen's levels were 0.09 eV from measured ones on average in eight semiconductors, though in wide gaps it came out deep where a shallow state is also seen."}, "notes": ["Charges from +1 to −1 were calculated, in a supercell of 63 atoms whose images lie 10.1 Å apart. There, at one mean-value k-point, away from Γ, VASP relaxed eleven defect structures with PBEsol, and then, with r²SCAN, the best at each charge that the defect held. A relaxation stops, often at its first step in the second functional, once it is predicted to gain under 4 meV more in the first or 8 meV in the second, and that gain is counted. One that runs out of steps may have up to 50 meV left. The size correction (after Kumagai and Oba) uses a static permittivity of 16.9 to 18.3 by axis.", "VASP then ran HSE06 on three of the defect's structures and on the perfect cell, with the atoms held. Those are the states that were stable in r²SCAN or might become so, and the hybrid hasn't tested any other charge. The valence-band top is the perfect cell's highest level, moved by r²SCAN's step from its k-point to the true top, and the gap of 3.5 eV is HSE06's by our DFT code. These values leave out spin–orbit coupling, which hardly changes the ground state's gap.", "Only its likeliest places were calculated, so a lower one may have been missed. Only the nearest neighbours are listed, so longer bonds may be left out.", "The remaining notes are on the crystal's structure and ground state.", "The gap in r²SCAN is typically 20 to 30% too narrow, by our tests."], "caution": "Some of these results are doubtful; see the notes after them.", "structure": {"cell": {"a": 3.515, "c": 8.04}, "sites": [["Hf", "2d", "1/3", "2/3", 0.3358], ["C", "1a", 0, 0, 0], ["N", "2c", 0, 0, 0.1524], ["N", "2d", "1/3", "2/3", 0.6057]], "relaxed_in": "r²SCAN", "starting_structure": "a calculated one, made by putting other elements into a structure from the Materials Project or the Crystallography Open Database and relaxing it with the learned potential PET-OMat"}, "values": {"host_band_gap_eV": 3.54, "stable_charges": [1, -1], "transition_levels": [{"charges": "+1/-1", "above_valence_band_eV": 2.23, "below_conduction_band_eV": 1.31}]}, "ground_state": {"method": "r²SCAN", "program": "our DFT code", "energy_above_hull_meV_per_atom": 0, "magnetic_order": "none"}, "notes_on_the_results": {"notes": ["As the Fermi level rises through the gap, the defect's charge goes from +1 to −1. (+1/−1) lies 2.23 eV above the valence-band top and 1.31 eV below the conduction-band bottom. It takes more than one electron at once (negative U), and there the charge 0 lies 1.27 eV higher by a hydrogen-like estimate.", "Counting from the valence-band top, the study from r²SCAN's energies, in the same gap, has (+1/−1) at 2.12 eV.", "At a charge of +1, it has 1 N at 1.03 Å. At a charge of −1, it has 1 C at 1.11 Å.", "HSE06 often makes so wide a gap too narrow, by a few tenths of an eV or, in the widest, by over 2 eV, so levels may lie further from one edge or both than is given, and one just inside the true gap may be missed."]}, "run_times": {"this_property": ["Our DFT code, r²SCAN single point (7 atoms, 144 k-points): 6 s on 4 vCPUs (AMD EPYC).", "Our DFT code, HSE06 single point with band energies (7 atoms, 144 k-points, bands at 1 k-point): 23 s on 16 vCPUs (AMD EPYC).", "Our DFT code, r²SCAN single point with band energies (7 atoms, 243 k-points, bands at 4 k-points): 6 s on 4 vCPUs (AMD EPYC).", "Our DFT code, r²SCAN DFPT Γ-point phonons, permittivity and Born charges with their ground state (7 atoms, 144 k-points, further k-points of its own for the field's response): 16 s on 16 vCPUs (AMD EPYC).", "pydefect, finite-size charge corrections, 14 runs: 2 to 4 s each on 4 vCPUs (AMD EPYC), summing to 37 s.", "Its runs, timed or not, include those on the perfect crystal, and the semilocal search for the defect's structures."]}}